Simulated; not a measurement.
{"formula": "Sr2NiTeO6", "space_group": "P2_1/c", "property": "refractive index and optical absorption", "method": {"name": "r²SCAN+U by independent particles, moved to HSE06's gap, without excitons, local fields, phonons or spin–orbit coupling", "program": "dft", "known_error": "We have no test on magnets, and in our tests on 54 other crystals with direct gaps over 1.2 eV, it missed the refractive index measured below the gap by 3% on average."}, "notes": ["In a magnet one shift for all transitions is crude, and those within an ion's own shell, which colour many such crystals, are missing. If p, d or f levels of Te form a band edge, spin–orbit coupling mixes them, which can brighten a weak or forbidden transition, though not one that parity forbids.", "The onsets share the error of HSE06's gap. In our tests on 44 magnetic insulators of 3d metals, HSE06 missed the measured gap, mostly an edge of absorption, by 0.7 eV on average, and was usually too wide.", "The remaining notes are on the crystal's structure and ground state.", "In our tests on oxides of divalent Mn or Ni, the gap in r²SCAN with a U was mostly too narrow, by up to 1.8 eV.", "r²SCAN+U can choose the wrong magnetic order, or give one to a crystal that really has none."], "structure": {"cell": {"a": 5.629, "b": 5.588, "c": 9.7, "beta": 125.41}, "sites": [["Sr", "4e", 0.2523, 0.0148, 0.7496], ["Ni", "2a", 0, 0, 0], ["Te", "2d", 0.5, 0, 0.5], ["O", "4e", 0.2061, 0.0045, 0.2597], ["O", "4e", 0.2688, 0.721, 0.0281], ["O", "4e", 0.3092, 0.2381, 0.0279]], "relaxed_in": "r²SCAN+U (U = 2.4 eV on Ni)", "starting_structure": "a calculated one from the Alexandria database"}, "values": {"refractive_index_at_long_wavelengths": 1.95, "electronic_permittivity": 3.79, "refractive_index_at_589_nm": 1.99, "refractive_index_at_589_nm_by_polarisation": {"at 45° from c": 1.98, "at 22° from b": 1.98, "at 17° from a": 1.99}, "birefringence_at_long_wavelengths": 0.012, "birefringence_at_589_nm": 0.013, "abbe_number": 33, "onset_of_direct_absorption_at_1_per_μm_eV": 4.36, "onset_above_band_gap_eV": 0.53, "onset_of_direct_absorption_at_10_per_μm_eV": 4.77, "direct_absorption_at_589_nm_per_μm": 0, "efficiency_of_an_ideal_solar_cell_0.5_μm_thick_by_direct_absorption_percent": 0.0}, "ground_state": {"method": "r²SCAN+U", "program": "dft", "energy_above_hull_meV_per_atom": 0, "magnetic_order": "antiferromagnetic"}, "notes_on_the_results": {"notes": ["Every transition is moved up by 0.87 eV, which makes the least direct gap 3.83 eV, as in HSE06. That is also its band gap.", "The transition across r²SCAN+U's least direct gap is forbidden or nearly so: its Kane energy 2|p|²/m is under 0.01 eV. The first transition at that point whose mean Kane energy is 1 eV or more lies 0.80 eV higher.", "Direct absorption that is under 1 per μm, but can still matter in a thick piece, begins at the least direct gap of 3.83 eV.", "The polarisations' onsets lie close together: their spread, from where one reaches 1 per μm to where all do, is 0.07 eV.", "Up to 11 eV, the mean ε₂, smoothed by 0.1 eV, has peaks of 2.6 at 5.4 eV and 5.5 at 9.8 eV."]}, "run_times": {"this_property": ["HSE06 single point (40 atoms, 16 k-points, spin-polarised): 50 s on 32 vCPUs (AMD EPYC).", "r²SCAN+U single point with independent-particle optics (40 atoms, 96 k-points, 351 bands, k·p interpolation between the k-points, spin-polarised): 4.9 min on 16 vCPUs (AMD EPYC).", "r²SCAN+U single point with independent-particle optics (40 atoms, 96 k-points, 1 k-point for the optics, 120 empty bands, spin-polarised): 2.5 min on 16 vCPUs (AMD EPYC).", "Together these used 2.4 vCPU-hours."]}}